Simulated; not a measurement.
{"formula": "Zn2SnO4", "space_group": "P4_122", "property": "a calculation that gave no result", "of": {"calculation": "full electron–phonon transport", "settings": {"carriers": "electrons"}}, "method": {"name": "An attempt at the Boltzmann equation with all phonons and electron–phonon matrix elements in PBEsol at the structure given", "program": "ABINIT 10.8.3, and our DFT code for HSE06's bands"}, "notes": ["The remaining notes are on the crystal's structure and ground state.", "The gap of an oxide of Zn, Cd, In or tetravalent Sn in r²SCAN is often half the real one."], "structure": {"cell": {"a": 6.133, "c": 8.615}, "sites": [["Zn", "4a", 0, 0.2249, 0], ["Zn", "4c", 0.2538, 0.2538, 0.375], ["Sn", "4b", 0.5, 0.234, 0], ["O", "8d", 0.0102, 0.2554, 0.7561], ["O", "8d", 0.2574, 0.4776, 0.9901]], "relaxed_in": "r²SCAN", "starting_structure": "a calculated one from the Alexandria database"}, "ground_state": {"method": "r²SCAN", "program": "our DFT code", "energy_above_hull_meV_per_atom": 8, "magnetic_order": "none"}, "notes_on_the_results": {"notes": ["It was stopped before it finished."]}, "run_times": {"this_calculation": ["ABINIT, PBEsol search for band valleys with its ground state (28 atoms): 99 min on 32 vCPUs (AMD EPYC).", "ABINIT, PBEsol DFPT electron–phonon coupling with its ground state and iterative Boltzmann mobilities, unfinished (28 atoms, 3×3×3 q-mesh): 20 h on 60 vCPUs (Intel Xeon)."]}}